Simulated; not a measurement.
{"formula": "TiS3", "space_group": "P2_1/m", "property": "relaxed structure and ground state", "method": {"name": "rVV10", "program": "VASP 6.6.1", "in_general": "The crystal is relaxed with density functional theory in VASP, a plane-wave PAW code, using rVV10, a nonlocal van der Waals functional, with spin. DFT starts from a learned potential's guess (PET-MAD or PET-OMat) where that lies near the starting structure, and from the starting structure too where the guess goes far. A few collinear magnetic orders are tried wherever a moment survives, and the relaxation keeps the starting symmetry unless such an order lowers it. All this is at 0 K, for perfectly ordered crystals, without zero-point energy, spin–orbit coupling or a Hubbard U. VASP gives the energies, forces and stresses, and our own optimiser moves the atoms and the cell, with the stress corrected for the finite cutoff."}, "values": {"volume_Å3_per_atom": 19.08, "density_g_per_cm3": 3.13, "formation_energy_eV_per_atom": -1.032, "band_gap_eV": 0.32, "least_direct_gap_eV": 0.35, "magnetic_order": "none"}, "structure": {"cell": {"a": 5.046, "b": 3.44, "c": 8.857, "beta": 96.86}, "sites": [["Ti", "2e", 0.2182, 0.25, 0.3463], ["S", "2e", 0.0249, 0.25, 0.8235], ["S", "2e", 0.6171, 0.25, 0.8282], ["S", "2e", 0.7389, 0.25, 0.4498]], "relaxed_in": "rVV10", "starting_structure": "a measured one from the Crystallography Open Database", "before_relaxation": {"space_group": "P2_1/m", "cell": {"a": 4.948, "b": 3.379, "c": 8.748, "beta": 97.62}, "sites": [["Ti", "2e", 0.2128, 0.25, 0.349], ["S", "2e", 0.0386, 0.25, 0.8236], ["S", "2e", 0.6117, 0.25, 0.827], ["S", "2e", 0.7399, 0.25, 0.4486]]}}, "measured": ["Measured at 293 K: a = 4.948 Å, b = 3.379 Å, c = 8.748 Å and β = 97.62° (Lipatov et al., Nanoscale, 2015; COD 1520546). The relaxed volume is 5.3% larger. In the measured cell, the relaxed fractional coordinates put every atom within 0.07 Å of its measured place."], "notes_on_the_results": {"notes": ["Relaxed TiS₃: space group P2_1/m, 8 atoms in the primitive cell, 19.08 Å³ per atom, 3.13 g/cm³", "Neighbours: Ti has 8 S at 2.48 to 2.69 Å. S1 has 1 S at 2.06 Å and 2 Ti at 2.51 Å. S2 has 1 S at 2.06 Å and 2 Ti at 2.52 Å. S3 has 4 Ti (2 at 2.48, 1 at 2.68 and 1 at 2.69 Å). The shortest Ti–Ti distance is 3.44 Å.", "The strongest bonds, judged by their lengths, form layers, and the shortest contact between those is S–S at 3.60 Å.", "Formation energy: −1.032 eV per atom, from hcp Ti (space group P6_3/mmc) and orthorhombic S₈ (space group Fddd).", "Magnetism: no moments. No lower state came from starting with parallel or opposed spins.", "Band gap (rVV10): 0.32 eV, indirect, from Γ to the zone-boundary point k = (0, 0, 0.5). The least direct gap is 0.35 eV, at the zone-boundary point k = (0, 0, 0.5). Here k is in the reciprocal axes of the conventional cell."]}, "run_times": {"this_calculation": ["VASP, rVV10 single point, 4 runs (8 atoms): from 28 s (60 k-points, light settings) to 66 s (36 k-points, spin-polarised, light settings) on 16 vCPUs (AMD EPYC), summing to 3.4 min.", "The learned potential PET-OMat, finite-difference Hessian to precondition DFT's relaxation, 2 runs (8 atoms): 10 to 11 s each on 4 vCPUs (AMD EPYC).", "VASP, rVV10 relaxation, 2 runs (8 atoms): 2.5 min (140 k-points, 3 steps) and 3.8 min (60 k-points, 6 steps) on 16 vCPUs (AMD EPYC).", "VASP, rVV10 single point with band energies (8 atoms, 140 k-points, bands at 276 k-points): 3.1 min on 16 vCPUs (AMD EPYC).", "Together these used 3.4 vCPU-hours."]}}